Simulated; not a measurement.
{"series": "Knocking Si, kicked with any ligands of its own, off β-Si₃N₄(0001) with 6.0 NH₂ and 6.0 NH per nm², along the normal, after a modification (1 in the cell, or 0.7 per nm²)", "what_changes": "the modifier, and with it the site", "about": "These values are gathered from the members' own records, and the series may have further members that aren't given here. A pair of members is compared in the methods that have both. The methods disagree on it if two put it in opposite orders, each by more than any stated margin, and it's otherwise too close to tell if one is within that margin. Signs are counted likewise. A percentage is null where the mean size is within the margin. Agreement between methods doesn't show that they're right.", "quantities": [{"quantity": "the least kick that takes it off, in eV", "methods_and_checks": ["Molecular dynamics in r²SCAN in VASP, on few k-points, with each threshold found to within 3%. Where surfaces are compared, each has one site, chosen for its few bonds to the host, and beside a foreign atom if any is. It needn't be the easiest site. A group's atoms all get the same velocity, and the threshold for a recoil of just one of them could be quite different. A sample was searched again in other functionals. Three thresholds in r²SCAN were checked against electron-beam damage. A threshold's largest part is the energy to free an atom, which was checked by 24 elements' cohesive energies, without zero-point or spin–orbit terms. In r²SCAN those are a mean of 0.36 eV (6%) off, and the differences between elements 0.51 eV (25%), of which 94% have the right sign. The three thresholds meet the marks that were set beforehand, and those differences miss theirs, of 20%. Neither check has a surface of this sort, so it's unchecked."], "members": [{"member": "NH₂ replaced by Br: SiBr from atom 106, with 3 bonds to N", "note": "Si leaves. A weaker kick tears the group apart, so this doesn't show how strongly its leading atom is held. Its own record lists doubts.", "r²SCAN": 62.5}, {"member": "NH₂ replaced by Cl: SiCl from atom 104, with 3 bonds to N", "note": "Si leaves. A weaker kick tears the group apart, so this doesn't show how strongly its leading atom is held. Its own record lists doubts.", "r²SCAN": 36.4}, {"member": "NH₂ replaced by F: SiF from atom 104, with 3 bonds to N", "note": "A weaker kick tears the group apart, so this doesn't show how strongly its leading atom is held. Its own record lists doubts.", "r²SCAN": 21.2}, {"member": "added HF: SiF(NH₂) from atom 102, with 2 bonds to N", "note": "SiF(NH)(NH₂) leaves. After a weaker kick it comes back while moving fast sideways, and might then bounce off. Its own record lists doubts.", "r²SCAN": 13.0}]}, {"quantity": "the frozen removal energy, in eV", "methods_and_checks": ["In VASP, on few k-points. The energy to take the kicked atoms far away with every atom frozen, theirs and the slab's, as single points on the r²SCAN structure. The slab and the free atoms are each neutral, and each the lowest that a few starting spins led to. The other methods start from r²SCAN's electronic states, and only rVV10 has long-range dispersion. Nothing relaxes, so it's more than a desorption energy. It can't be measured."], "members": [{"member": "NH₂ replaced by Br: SiBr from atom 106, with 3 bonds to N", "note": "Its own record lists doubts.", "r²SCAN": 12.69, "r²SCAN+rVV10": 13.04, "PBEsol": 12.94, "RPBE": 11.27, "HSE06": 12.83}, {"member": "NH₂ replaced by Cl: SiCl from atom 104, with 3 bonds to N", "note": "Its own record lists doubts.", "r²SCAN": 12.78, "r²SCAN+rVV10": 13.1, "PBEsol": 13.01, "RPBE": 11.39, "HSE06": 12.93}, {"member": "NH₂ replaced by F: SiF from atom 104, with 3 bonds to N", "note": "Its own record lists doubts.", "r²SCAN": 13.16, "r²SCAN+rVV10": 13.41, "PBEsol": 13.34, "RPBE": 11.81, "HSE06": 13.31}, {"member": "added HF: SiF(NH₂) from atom 102, with 2 bonds to N", "note": "Its own record lists doubts.", "r²SCAN": 8.57, "r²SCAN+rVV10": 8.86, "PBEsol": 8.73, "RPBE": 7.43, "HSE06": 8.52}], "agreement": {"margin": 0.1, "all methods": {"on_each_member's_sign": {"agree": 4, "disagree": 0}, "on_each_pair's_order": {"agree": 5, "disagree": 0, "too_close_to_tell": 1}}, "r²SCAN+rVV10 against r²SCAN": {"on_each_member's_sign": {"agree": 4, "disagree": 0}, "on_each_pair's_order": {"agree": 5, "disagree": 0, "too_close_to_tell": 1}, "mean_difference": 0.302, "mean_absolute_difference_as_percent_of_the_mean_size": 2.6, "mean_absolute_difference_in_changes_between_members_as_percent_of_their_mean_size": 2.4}, "PBEsol against r²SCAN": {"on_each_member's_sign": {"agree": 4, "disagree": 0}, "on_each_pair's_order": {"agree": 5, "disagree": 0, "too_close_to_tell": 1}, "mean_difference": 0.205, "mean_absolute_difference_as_percent_of_the_mean_size": 1.7, "mean_absolute_difference_in_changes_between_members_as_percent_of_their_mean_size": 2.3}, "RPBE against r²SCAN": {"on_each_member's_sign": {"agree": 4, "disagree": 0}, "on_each_pair's_order": {"agree": 5, "disagree": 0, "too_close_to_tell": 1}, "mean_difference": -1.32, "mean_absolute_difference_as_percent_of_the_mean_size": 11.2, "mean_absolute_difference_in_changes_between_members_as_percent_of_their_mean_size": 6.3}, "HSE06 against r²SCAN": {"on_each_member's_sign": {"agree": 4, "disagree": 0}, "on_each_pair's_order": {"agree": 5, "disagree": 0, "too_close_to_tell": 1}, "mean_difference": 0.0975, "mean_absolute_difference_as_percent_of_the_mean_size": 1.0, "mean_absolute_difference_in_changes_between_members_as_percent_of_their_mean_size": 4.4}}}]}